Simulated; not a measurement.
{"material": "amorphous Ge₄₁S₅₉", "family": "infrared chalcogenide glasses", "design": {"base": "S", "second": "Ge", "second_percent": 41, "third": null, "third_percent": 0, "fourth": null, "fourth_percent": 0}, "nominal_atomic_percent": {"Ge": 41.0, "S": 59.0}, "method": "A learned potential (a NEP) cooled 6 melts of about 100 atoms (starting temperature 1200 K) at 0.7 K/ps, under 0.3 GPa, and another, PET-MAD, annealed them. r²SCAN+rVV10 then relaxed each glass's atoms and volume at 0 K. The melts were cooled under a load, which was chosen to bring six trial glasses near their measured densities. So fast a quench leaves more disorder than a real glass has, and the composition may really crystallise or unmix. VASP then calculated the cells in r²SCAN+rVV10 at one k-point, without spin. A learned potential proposes how the ions follow a strain or a field, and directions in which it slides are pinned. That can leave one cell's modulus a fifth too high. The moduli are Voigt's averages, an upper bound. Neighbours are counted within 0.4 Å of the sum of their covalent radii but not across four-membered rings, and their means are over the atoms. The mean bond length averages each kind of bond's median. The formation energy is from the elements' crystals and molecules, with no correction. The electrons' responses are plain r²SCAN's. The spectrum is of independent electrons on a finer mesh, with the empty bands raised by HSE06's shift. Tauc's line is fitted where α is 100,000 to 400,000 per cm. The index is at 1550 nm, from that spectrum alone. The index leaves out the defects' absorption, below the Tauc gap or under 0.25 eV in r²SCAN. A nearly gapless cell's index can be a fifth from the others'.", "check_against_measurements": {"summary": "Against measurements on chalcogenide films and glasses, this method's mean error, and its root-mean-square error in a change, were: density 3% low and 4% (32 cases, and 1 with no value); Young's modulus 14% low and 20% (32 cases); index 7% high and 11% (18 cases); dielectric constant κ 4% high and 24% (8 cases, and 2 with no value); Tauc gap 22% low and 29% (27 cases). Over amorphous materials of all sorts, they were 1% high and 2% for 50 bond lengths, and 1% high and 13% for 53 coordination numbers. Between like materials the Tauc gap did no better than predicting no change. There were too few cases to judge dielectric constant κ. No formation energy or thermal conductivity was compared.", "properties": {"density": {"bar": "met", "least_change_taken_as_resolved": "10%"}, "Young's modulus": {"bar": "missed, with an error in a change of 20%, against a bar of 13% and 44% for predicting no change", "least_change_taken_as_resolved": "22%"}, "refractive index": {"bar": "missed, with an error in a change of 11%, against a bar of 3.5% and 22% for predicting no change", "least_change_taken_as_resolved": "13%"}, "mean bond length": {"bar": "missed, with an error in a change of 2.7% among films, against a bar of 2% and 22% for predicting no change", "least_change_taken_as_resolved": "4%"}, "mean coordination number": {"bar": "missed, with an error in a change of 13% (15% among films), against a bar of 10% and 69% for predicting no change", "least_change_taken_as_resolved": "17%"}}, "failed": {"Tauc gap, between like materials": "an error in a change of 29%, against a bar of 9% and 24% for predicting no change"}}, "remarks": ["Tauc's line is fitted to the cells' mean r²SCAN spectrum of independent electrons, raised by that much, where α is 100,000 to 400,000 cm⁻¹."], "density_g_per_cm3": {"mean": 3.175, "standard_error": 0.043, "cells": 6}, "youngs_modulus_gpa": {"mean": 24.322, "standard_error": 1.634, "cells": 6}, "refractive_index": {"mean": 2.498, "standard_error": 0.038, "cells": 4}, "static_dielectric_constant": {"mean": 11.302, "standard_error": 0.72, "cells": 4}, "tauc_gap_ev": {"mean": 1.755, "standard_error": 0.078, "cells": 4}, "mean_coordination": {"mean": 2.783, "standard_error": 0.015, "cells": 6}, "mean_bond_length_angstrom": {"mean": 2.282, "standard_error": 0.002, "cells": 6}, "formation_energy_ev_per_atom": {"mean": -0.237, "standard_error": 0.004, "cells": 6}, "neighbours": {"Ge": {"Ge": {"number": 0.463, "median_distance_angstrom": 2.573}, "S": {"number": 3.163, "median_distance_angstrom": 2.261}}, "S": {"Ge": {"number": 2.198, "median_distance_angstrom": 2.261}}}, "spectrum": {"note": "Near and below the gap it includes the defect states that so fast a quench leaves.", "photon_energy_ev": [0.8, 1.3, 1.8, 2.3, 2.8, 3.3, 3.8, 4.3, 4.8], "epsilon_2": [0.0, 0.396, 0.357, 1.546, 2.306, 3.306, 4.704, 5.843, 6.885]}, "notes_on_the_results": {"remarks": ["HSE06's highest filled and lowest empty levels at Γ, which may be a defect's, lie 1.95, 1.48, 1.78, 1.09 eV apart in the cells. It puts the six levels on each side of the gap 0.52 eV further apart, on average, than r²SCAN does.", "The cells' own indices are 2.468, 2.538, 2.405, 2.578, and those cells' mean density is 3.203 g/cm³."]}, "run_times": ["melt and quench on a learned NEP in LAMMPS, and an anneal on PET-MAD-S 1.6, 6 runs (100 atoms): 898 to 923 s each on 4 vCPUs (AMD EPYC).", "r²SCAN+rVV10 relaxation in VASP, 6 runs (100 atoms): 330 to 1,461 s each on 16 vCPUs (AMD EPYC, Intel Xeon).", "r²SCAN response to a field in VASP, 4 runs (100 atoms): 911 to 4,341 s each on 16 vCPUs (AMD EPYC, Intel Xeon).", "r²SCAN+rVV10 force constants in VASP, 4 runs (100 atoms): 446 to 691 s each on 16 vCPUs (AMD EPYC, Intel Xeon).", "r²SCAN+rVV10 elastic constants in VASP, 6 runs (100 atoms): 652 to 1,124 s each on 16 vCPUs (AMD EPYC, Intel Xeon).", "HSE06 levels in VASP, 4 runs (100 atoms): 106 to 166 s each on 16 vCPUs (AMD EPYC, Intel Xeon).", "r²SCAN optical spectrum in VASP, 4 runs (100 atoms): 377 to 471 s each on 16 vCPUs (Intel Xeon)."]}